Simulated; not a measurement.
{"formula": "Ca2CrZrO6", "space_group": "P2_1/c", "property": "magnetocrystalline anisotropy and orbital moments", "method": {"name": "r²SCAN with spin–orbit coupling, in the projected form, by second variation, without the spins' canting", "program": "dft", "known_error": "Our tests hardly cover such a crystal, and so don't give its error. r²SCAN has no unique form for spins that can tilt. On 60 random magnets with small cells, in the DFT code but with older PAW data and coarser k-meshes, the spin–orbit part in its multicollinear form, which we trust less, differed from the projected form's by a median of 21%, and had the other sign for 6."}, "notes": ["The anisotropy is for 0 K, and includes the dipolar energy. We haven't tested the orbital moments against measurements.", "An element's sites are numbered as they come in the structure.", "The remaining notes are on the crystal's structure and ground state.", "r²SCAN+U can choose the wrong magnetic order, or give one to a crystal that really has none."], "caution": "Some of these results are doubtful; see the notes after them.", "values": {"anisotropy_constant_MJ_per_m3": 0.13, "anisotropy_energy_meV_per_magnetic_atom": 0.096, "easy_axis": "[1 0 0.72]", "hard_axis": "b", "direction_is_clear_of_the_known_error": null, "spin_magnetisation_T": 0.2, "orbital_moments_μB": {"spins along [1 0 0.72]": {"Cr": -0.041, "O3": 0.002}, "spins along [4 0 −1]": {"Cr": -0.03, "O3": -0.001}}}, "structure": {"cell": {"a": 5.437, "b": 5.587, "c": 9.401, "beta": 124.96}, "sites": [["Ca", "4e", 0.2365, 0.0479, 0.7489], ["Cr", "2a", 0, 0, 0], ["Zr", "2d", 0.5, 0, 0.5], ["O", "4e", 0.1503, 0.2136, 0.451], ["O", "4e", 0.2357, 0.6966, 0.4553], ["O", "4e", 0.3252, 0.0259, 0.2371]], "relaxed_in": "r²SCAN+U (U = 1 eV on Cr)", "starting_structure": "a calculated one from the Alexandria database"}, "ground_state": {"method": "r²SCAN+U", "program": "dft", "energy_above_hull_meV_per_atom": 43, "magnetic_order": "ferromagnetic"}, "notes_on_the_results": {"notes": ["These values may be far off, even in sign, since it is an insulator whose Cr has 2 of one spin's d orbitals, and none of the other's, over 80% full.", "Spin–orbit coupling is added to the collinear state by second variation. In r²SCAN the spin moments within atomic spheres are Cr 1.67 μB. This calculation leaves out the U, so its moments and gap differ from the ground state's. Without spin–orbit coupling, and on a rough k-mesh, the gap is about 0.5 eV.", "The easiest direction comes out as [1 0 0.72]. Spins along [4 0 −1] cost 0.096 meV per magnetic atom more, and along b, the hardest, 0.205. The barrier between the first two is K = 0.131 MJ/m³. In our tests on insulators semilocal functionals have missed by as much as this K, so which direction is easiest is in some doubt.", "In meV per magnetic atom, the energy along [4 0 −1] less that along [1 0 0.72] is made of +0.097 from spin–orbit coupling in second variation and −0.001 from the dipolar fields between the atoms (without a sample's shape). Half the change in each element's spin–orbit energy is Ca −0.002, Cr +0.093, Zr +0.004, O +0.002. That splits what two elements cause together equally between them, and would add up to the first part if second order were exact.", "Orbital moments are means over a site's atoms, projected on orthogonalised (Löwdin) atomic orbitals, in second variation, and positive where parallel to the atom's spin.", "The anisotropy field 2|K|/M would be 1.65 T and the hardness 2.04, but no field, magnetic hardness or energy product is given as a value where μ₀M is under 0.2 T.", "The dipolar part is summed over the spin density of the run without spin–orbit coupling. It leaves out each atom's field on itself, taking an atom to be all the points that lie nearest to it. With touching spheres as the atoms, it would be −0.002 meV per magnetic atom, in place of −0.001.", "In its projected form, r²SCAN sees the spin density only along the direction that is being tested, so a tilt of the spins away from that direction has no exchange field. Symmetry lets the spins cant when they lie along some of these directions. The projected form leaves out the energy of that canting, which can exceed the whole anisotropy, and reverse its sign. Second variation in the multicollinear form, which includes canting but can also give an ion a false anisotropy, above all one of spin ½, would make the whole energy along [4 0 −1] less that along [1 0 0.72] +0.036 meV per magnetic atom, in place of +0.096.", "The finest k-mesh has 512 points, with a smearing of 0.05 eV. The directions are compared by their free energies at that smearing. The PAW data and the cutoff, of 594 eV, are the defaults of the DFT code.", "The remaining notes are on the crystal's structure and ground state.", "In our tests on oxides of tetravalent or pentavalent Cr, so narrow a gap in r²SCAN with a U was typically a quarter of HSE06's. So it may be several times too narrow, though the only one that we could set against measurement was too wide."]}, "run_times": {"this_property": ["r²SCAN single point (20 atoms, 64 k-points, spin-polarised): 54 s on 4 vCPUs (Intel Xeon).", "NumPy and SciPy, dipolar sum over the spin density: 17 s on 4 vCPUs (Intel Xeon).", "r²SCAN single point with force-theorem magnetic anisotropy, continued from the converged state, 3 runs (20 atoms, 64 k-points, spin-polarised): from 1.9 min to 6.8 min (512-point k-mesh for the non-self-consistent bands) on 4 vCPUs (Intel Xeon), summing to 15 min.", "Together these used 66 vCPU-minutes."]}}